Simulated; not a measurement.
{"formula": "KLiHg2Br6", "space_group": "R-3", "property": "spin–orbit splittings at the band edges", "method": {"name": "r²SCAN with spin–orbit coupling", "program": "dft", "known_error": "In our tests on 11 semiconductors with no atom heavier than tellurium, r²SCAN's split-off energies were typically 5% under the measured ones (in Carrier and Wei, arXiv:cond-mat/0403409), while its gaps are usually too narrow, and its spin splittings have had only one test against measurement (Sakano et al., arXiv:1205.3005)."}, "notes": ["The bands, and so the gap, were made self-consistent with spin–orbit coupling, with no atom moved.", "The crystal has an inversion, which with time reversal keeps every level twofold, so no band's spins are split.", "The remaining notes are on the crystal's structure and ground state.", "The gap of a halide in r²SCAN+rVV10 is typically 25 to 35% too narrow, by our tests."], "values": {"r²SCAN_gap_without_the_coupling_eV": 2.75, "r²SCAN_gap_with_the_coupling_eV": 2.66, "valence_top_at": "Γ", "conduction_bottom_at": "Γ", "valence_spin_splitting_meV": 0, "valence_spin_splitting_coefficient_α_eV_Å": 0, "conduction_spin_splitting_meV": 0, "conduction_spin_splitting_coefficient_α_eV_Å": 0}, "structure": {"cell": {"a": 7.362, "c": 20.054}, "sites": [["K", "3a", 0, 0, 0], ["Li", "3b", 0, 0, 0.5], ["Hg", "6c", 0, 0, 0.2427], ["Br", "18f", 0.0061, 0.3013, 0.4214]], "relaxed_in": "r²SCAN+rVV10", "starting_structure": "a calculated one from the Alexandria database"}, "ground_state": {"method": "r²SCAN+rVV10", "program": "dft", "energy_above_hull_meV_per_atom": 59, "magnetic_order": "none"}, "notes_on_the_results": {"notes": ["Without the coupling, neither edge is a threefold level that lies clear of the other bands, so no split-off energy is given."]}, "run_times": {"this_property": ["r²SCAN single point, 2 runs (10 atoms): 9 s (3×3×3 k-mesh) and 19 s (5×5×5 k-mesh) on 4 vCPUs (Intel Xeon).", "r²SCAN single point with band energies, 2 runs (10 atoms, 3×3×3 k-mesh): 9 s (bands at 3 k-points) and 18 s (bands at 50 k-points) on 4 vCPUs (Intel Xeon).", "r²SCAN+SOC single point with band energies (10 atoms, 3×3×3 k-mesh, with a search for the band edges over many further k-points): 5 s on 16 vCPUs (Intel Xeon).", "Together these used 5.0 vCPU-minutes."]}}